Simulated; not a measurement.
{"formula": "Y3Ni2Zn4", "space_group": "C2/m", "property": "orbital make-up of the electronic states", "method": {"name": "r²SCAN, with Löwdin's projections of the states", "program": "our DFT code", "known_error": "In our tests on 61 crystals, our DFT code and VASP agreed within 0.05 eV on a centre and 1 point on a share nine times in ten, but another choice of orbitals often changes a share by 10 to 60% of itself, and typically moves a centre by 0.1 eV, or by 0.3 for an early metal's d and 0.7 for a metal's p."}, "notes": ["Our DFT code projects the states on free atoms' orbitals, made orthogonal by Löwdin's method, and our own script averages over energy, so counts and shares are approximate.", "A shell's centre is the mean energy of the middle 80% of its filled states, over all its element's atoms, and its marks are the means around their 10% and 90% points. Its count includes its share of the bonds, so a formally empty shell has one too.", "In our tests against measurement (in arXiv:1505.05245 and arXiv:2007.11150), r²SCAN put the d states of Zn and Cd 1.6 to 3.2 eV too high.", "Energies are from the Fermi level, and states are counted down to −12 eV, or −17 for Y 4d and Zn 3d. A shell may have gaps between its marks, so its centre is a mean and needn't be a level. Weight in a distant band can pull a mark far out, and the centre too.", "Densities of states are of both spins, and are converged to about 5%, except beside narrow peaks and in dips. Those at the Fermi level are averaged over about 0.1 eV, so beside a steep edge they take in its tail.", "The d shell of Y is wide enough to take in part of the neighbours' states, so its weight in the filled states and at the Fermi level can be too high."], "caution": "Some of these results are doubtful; see the notes after them.", "structure": {"cell": {"a": 10.491, "b": 4.239, "c": 8.2, "beta": 111.5}, "sites": [["Y", "2a", 0, 0, 0], ["Y", "4i", 0.3223, 0, 0.3485], ["Ni", "4i", 0.3982, 0, 0.7309], ["Zn", "4i", 0.0426, 0, 0.3746], ["Zn", "4i", 0.2823, 0, 0.9428]], "relaxed_in": "r²SCAN", "starting_structure": "a calculated one from the Alexandria database"}, "values": {"filled_shells": {"Y 4d": {"electrons_per_atom": 2.5, "centre_eV": -2.11, "lower_mark_eV": -5.3, "upper_mark_eV": -0.3}, "Ni 3d": {"electrons_per_atom": 8.9, "centre_eV": -1.72, "lower_mark_eV": -2.4, "upper_mark_eV": -1.1}, "Zn 3d": {"electrons_per_atom": 9.9, "centre_eV": -7.35, "lower_mark_eV": -7.7, "upper_mark_eV": -7.0}}, "states_at_the_fermi_level_per_eV_per_atom": 0.75, "mean_states_per_eV_per_atom_in_ranges_from_the_fermi_level": {"−1.5 to 0 eV": 0.73, "−0.3 to 0 eV": 0.65, "0 to 0.3 eV": 0.77, "0 to 1.5 eV": 0.66}, "shares_at_the_fermi_level_percent": {"Y 4d": 45, "Ni 3d": 14, "Zn 3d": 1, "the rest": 40}, "states_at_the_fermi_level_per_eV_per_atom_of_its_element": {"Y 4d": 1.01, "Ni 3d": 0.49, "Zn 3d": 0.011}}, "ground_state": {"method": "r²SCAN", "program": "our DFT code", "energy_above_hull_meV_per_atom": 45, "magnetic_order": "none"}, "notes_on_the_results": {"notes": ["Within 1.5 eV of the Fermi level the density of states, per eV and atom and averaged over about 0.1 eV, is highest (2.26) at the lower end of that range. Within 1.5 eV of the Fermi level it is lowest (0.42) at the upper end of that range.", "The rest of the states lies in shells that aren't named, such as most elements' outer s, or in no orbital, as between the atoms. At the Fermi level it is so large that the named shells are a poor description. Most metals' empty p shells aren't projected on, so their neighbours' counts and shares take in part of that weight."]}, "run_times": {"this_property": ["Our DFT code, r²SCAN single point with density of states (9 atoms, 405 k-points, 2,601-point k-mesh for the density of states): 41 s on 16 vCPUs (AMD EPYC)."]}}